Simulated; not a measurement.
{"formula": "BiCuOSe", "space_group": "P4/nmm", "property": "point defect", "of": {"defect": "Sn on Bi's site"}, "method": {"name": "HSE06 supercell at one k-point, with the atoms held where r²SCAN left them after a search in PBEsol, and corrected for its size", "program": "VASP 6.6.1, with our DFT code for the band gap and the permittivities, and pydefect 0.10.1 for the correction"}, "notes": ["Charges from +1 to −1 were calculated, in a supercell of 64 atoms whose images lie 11.1 Å apart. There, at one mean-value k-point, away from Γ, VASP relaxed seven defect structures with PBEsol, and then, with r²SCAN, the best at each charge that the defect held. A relaxation stops, often at its first step in the second functional, once it is predicted to gain under 4 meV more in the first or 8 meV in the second, and that gain is counted. One that runs out of steps may have up to 50 meV left. The size correction (after Kumagai and Oba) uses a static permittivity of 40 to 136 by axis.", "Only the nearest neighbours are listed, so longer bonds may be left out.", "A shallow level's depth isn't the hybrid's own, since the model takes its mass and permittivity from the study in r²SCAN.", "The remaining notes are on the crystal's structure and ground state.", "The ground state's two gaps alone don't show whether spin–orbit coupling has inverted the bands.", "r²SCAN puts Cu's and Ag's filled d levels too high, so such a compound's gap is typically 0.6 to 1.1 eV too narrow, and can close.", "With spin–orbit coupling a gap in r²SCAN is usually too narrow, unless the bands are inverted, so it needn't be nearer the real one than the gap without."], "caution": "Some of these results are doubtful; see the notes after them.", "values": {"host_band_gap_eV": 1.13, "stable_charges": [0, -1], "transition_levels": [{"charges": "0/-1", "above_valence_band_eV": 0.0, "below_conduction_band_eV": 1.13, "kind": "shallow acceptor"}]}, "structure": {"origin_choice": 2, "cell": {"a": 3.916, "c": 9.035}, "sites": [["Bi", "2c", 0.25, 0.25, 0.3612], ["Cu", "2a", 0.75, 0.25, 0], ["O", "2b", 0.75, 0.25, 0.5], ["Se", "2c", 0.25, 0.25, 0.8276]], "relaxed_in": "r²SCAN", "starting_structure": "a calculated one from the Materials Project"}, "ground_state": {"method": "r²SCAN", "program": "our DFT code", "energy_above_hull_meV_per_atom": 0, "magnetic_order": "none"}, "notes_on_the_results": {"notes": ["VASP then ran HSE06 on two of the defect's structures and on the perfect cell, with the atoms held. Those are the states that were stable in r²SCAN or might become so, and the hybrid hasn't tested any other charge. The valence-band top is the perfect cell's highest level, moved by r²SCAN's step from its k-point to the true top, and the gap of 1.1 eV is HSE06's by our DFT code. These values leave out spin–orbit coupling, which narrows the ground state's gap by 0.35 eV.", "As the Fermi level rises through the gap, the defect's charge goes from 0 to −1. (0/−1) is shallow: no deeper state of its hole was found, and a hydrogen-like model with a calculated band mass of 0.61 free-electron masses binds it by under 0.01 eV. No positive state was found to be stable in the gap.", "Counting from the valence-band top, the study from r²SCAN's energies, in the same gap, has (0/−1) shallow, under 0.01 eV from the valence-band top by a hydrogen-like model.", "At a charge of −1, it has 4 O at 2.33 Å and 4 Se at 3.32 Å, where Bi had 4 O at 2.33 Å and 4 Se at 3.25 Å.", "In HSE06 some of the charge is in a band at a charge of 0, so that state is left out.", "These further numbers aren't settled. A state at a charge of 0 isn't counted, since some of the charge is in a band. If it is counted, then by HSE06's own states, at 0 and −1, (0/−1) lies 0.19 eV above the valence-band top. The energy of so spread a hole depends on the cell. At its one k-point, the perfect crystal's highest filled level lies 0.11 eV below the valence-band top, and the hole gains up to 0.12 eV by exchange with itself."], "on_the_method": {"known_error": "Twenty donors' levels were 0.13 eV from measured ones on average, but the eight deeper than 0.1 eV were 0.3 off and the worst 1.2."}}, "run_times": {"this_property": ["Our DFT code, r²SCAN single point (8 atoms, 64 k-points): 7 s on 4 vCPUs (Intel Xeon).", "Our DFT code, r²SCAN single point (8 atoms, 256 k-points): 6 s on 4 vCPUs (Intel Xeon).", "Our DFT code, HSE06 single point with band energies (8 atoms, 147 k-points, bands at 6 k-points): 1.7 min on 16 vCPUs (Intel Xeon).", "Our DFT code, r²SCAN single point with band energies (8 atoms, 128 k-points, bands at 4 k-points): 8 s on 4 vCPUs (Intel Xeon).", "Our DFT code, r²SCAN DFPT Γ-point phonons, permittivity and Born charges with their ground state (8 atoms, 256 k-points, 1,014-point k-mesh for the density and further k-points of its own for the field's response): 2.1 min on 4 vCPUs (AMD EPYC 9R45).", "Our DFT code, r²SCAN DFPT Γ-point phonons with their ground state (8 atoms, 1,152 k-points): 6 s on one H100 GPU.", "pydefect, finite-size charge corrections, 7 runs: 2 to 3 s each on 4 vCPUs (AMD EPYC), summing to 17 s.", "Its runs, timed or not, include those on the perfect crystal, and the semilocal search for the defect's structures."]}}